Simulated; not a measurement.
{"formula": "CaMgAu", "space_group": "I4/mmm", "property": "electric field gradients and quadrupole couplings", "method": {"name": "r²SCAN", "program": "dft", "known_error": "These runs use's own PAW data, which differ from the ground state's."}, "notes": ["The gradients are for atoms at rest. Vzz is the tensor's principal value of largest size. A coupling is the size of eQVzz/h, for the isotope's tabulated quadrupole moment Q (Stone, IAEA, INDC(NDS)-0833, 2021).", "Spin–orbit coupling is left out, which can move the gradients at and beside Au. In our tests it moved some heavy elements' by next to nothing, and Bi's in Bi₂Se₃ by over half."], "caution": "Some of these results are doubtful; see the notes after them.", "values": {"sites": {"Ca": {"Vzz_1e21_V_per_m2": 0.27, "asymmetry": 0.0, "isotope": "43Ca", "quadrupole_coupling_size_MHz": 0.269, "highest_NQR_line_MHz": 0.058}, "Mg": {"Vzz_1e21_V_per_m2": 1.11, "asymmetry": 0.5, "isotope": "25Mg", "quadrupole_coupling_size_MHz": 5.34, "highest_NQR_line_MHz": 1.53}, "Au": {"Vzz_1e21_V_per_m2": -4.74, "asymmetry": 0.0, "Vzz_axis": "along c (towards a neighbouring Ca)", "isotope": "197Au", "quadrupole_coupling_size_MHz": 62.7, "highest_NQR_line_MHz": 31.4}}}, "structure": {"cell": {"a": 4.298, "c": 15.502}, "sites": [["Ca", "4e", 0, 0, 0.177], ["Mg", "4c", 0, 0.5, 0], ["Au", "4e", 0, 0, 0.38]], "relaxed_in": "r²SCAN", "starting_structure": "a calculated one from the Alexandria database"}, "ground_state": {"method": "r²SCAN", "program": "dft", "energy_above_hull_meV_per_atom": 37, "magnetic_order": "none"}, "notes_on_the_results": {"notes": ["By Löwdin's projections in the DFT code, Au's d orbitals hold 9.76 electrons, and dxy + dx²−y² − (dxz + dyz)/2 − dz² is 0.00, with z along the axis of Vzz. These counts move charge from anions to cations, so they compare only between sites with like neighbours, and to about 0.03 electron. A positive imbalance makes Vzz more positive, but uneven p orbitals, which aren't counted, often outweigh it.", "The gradient at Au is less sure than the known error says. Those of linear gold(I) were 11 to 38% too small, and those of square-planar gold(III) up to 1.9 mm/s off, most of all where the measured one is near zero.", "At Ca and Mg, a coarser mesh of k-points may change the gradient by up to a quarter, or by 0.04 × 10²¹ V/m² where it is small.", "The remaining notes are on the crystal's structure and ground state.", "The crystal lies 37 meV per atom above another structure of this formula, one from OQMD in space group Pnma."]}, "run_times": {"this_property": ["r²SCAN single point with electric field gradients (6 atoms, 3,087 k-points): 86 s on 4 vCPUs (Intel Xeon).", "r²SCAN single point with electric field gradients on a coarser k-mesh as a check (6 atoms, 1,600 k-points): 51 s on 4 vCPUs (Intel Xeon).", "r²SCAN single point (6 atoms, 800 k-points): 22 s on 4 vCPUs (Intel Xeon).", "Together these used 11 vCPU-minutes."]}}